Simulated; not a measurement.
{"formula": "Zn3Ga3Al", "space_group": "P6_3/m", "property": "plasma frequency and Fermi velocity", "method": {"name": "r²SCAN", "program": "The DFT code and BoltzTraP2 26.3.1", "known_error": "In our tests on 28 metals, its plasma frequencies missed the measured ones by 13% in the median and were mostly too high, most of all in the magnets Fe and FeSn, at 1.7 and 2.6 times the measured."}, "notes": ["BoltzTraP2 interpolated the bands from 16302 irreducible k-points. The sums over the Fermi surface are at 300 K, without spin–orbit coupling. The plasma frequency is Drude's, unscreened. All electrons are taken to have one mean free path λ, which isn't calculated. Correlations that make electrons heavier are left out."], "structure": {"cell": {"a": 7.391, "c": 4.78}, "sites": [["Zn", "6h", 0.0564, 0.2347, 0.25], ["Ga", "6h", 0.4667, 0.3719, 0.25], ["Al", "2c", "1/3", "2/3", 0.25]], "relaxed_in": "r²SCAN", "starting_structure": "a calculated one from the Alexandria database"}, "values": {"plasma_frequency_eV": 9.5, "rms_fermi_velocity_1e5_m_per_s": 12.7, "resistivity_times_mean_free_path_1e-16_ohm_m2": 7.25, "lowest_plasma_frequency_eV": 9.39, "highest_plasma_frequency_eV": 9.72, "resistivity_times_mean_free_path_along_best_axis_1e-16_ohm_m2": 6.98, "resistivity_times_mean_free_path_along_worst_axis_1e-16_ohm_m2": 7.4}, "ground_state": {"method": "r²SCAN", "program": "dft", "energy_above_hull_meV_per_atom": 126, "magnetic_order": "none"}, "notes_on_the_results": {"notes": ["The plasma frequency is 9.39 eV in the ab plane and 9.72 along c, with a root mean square of 9.50. On their own k-mesh, these sums have 0.35 states per eV and atom at the Fermi level.", "The resistivity times λ is 7.40 × 10⁻¹⁶ Ω m² in the ab plane and 6.98 along c, with a harmonic mean of 7.25."]}, "run_times": {"this_property": ["r²SCAN single point with band energies, 24 runs (14 atoms, 216 k-points): from 8 s (bands at 54 k-points) to 1.9 min (bands at 1,913 k-points) on 16 vCPUs, summing to 19 min.", "BoltzTraP2, band interpolation and Boltzmann transport, 5 runs (14 atoms, 11 bands): from 22 s (112 irreducible k-points) to 42 s (2,100 irreducible k-points) on 4 vCPUs (Intel Xeon), summing to 2.3 min.", "BoltzTraP2, band interpolation and Boltzmann transport, 2 runs (14 atoms, 11 bands): 2.7 min (5,740 irreducible k-points) and 21 min (16,302 irreducible k-points) on 32 vCPUs.", "Together these used 18 vCPU-hours."]}}